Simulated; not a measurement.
{"formula": "HfGeS4", "space_group": "Cmc2_1", "property": "large polarons", "method": {"name": "r²SCAN+rVV10, by Fröhlich's model and Feynman's solution of it, from the band masses, the Born charges and the vibrations at Γ, with the response to a field in r²SCAN", "program": "dft", "known_error": "In our tests on six simple semiconductors and halides, the electrons' coupling lay within 20% of the value that follows from measurements in five (listed by Devreese, arXiv:cond-mat/0004497) and was half of it in CuCl (whose measured phonon we took from memory), and holes, edges of d or f bands and compounds of Pb, Bi or Po weren't tested."}, "notes": ["Spin–orbit coupling is left out. Where an edge is made of the levels of Hf, other than s levels, it can change that carrier's mass severalfold, and the other values change with the mass.", "Masses are in electron masses, at the polar phonons' energy from each band edge, and α is the Fröhlich coupling. The model leaves out short-range forces, which can trap a carrier whatever its α.", "Here k is in the reciprocal vectors of the cell that is given."], "caution": "Some of these results are doubtful; see the notes after them.", "structure": {"cell": {"a": 3.568, "b": 14.445, "c": 10.061}, "sites": [["Hf", "4a", 0, 0.1504, 0], ["Ge", "4a", 0, 0.2812, 0.2068], ["S", "4a", 0, 0.1166, 0.7383], ["S", "4a", 0, 0.2305, 0.4258], ["S", "4a", 0, 0.4076, 0.668], ["S", "4a", 0, 0.4793, 0.4879]], "relaxed_in": "r²SCAN+rVV10", "starting_structure": "a calculated one from the Open Quantum Materials Database"}, "values": {"electron_frohlich_coupling": 0.647, "electron_polaron_binding_meV": 23, "electron_polaron_mass_m_e": 0.68, "hole_frohlich_coupling": 0.66, "hole_polaron_binding_meV": 23, "hole_polaron_mass_m_e": 0.62, "mean_longitudinal_polar_phonon_meV": 35}, "ground_state": {"method": "r²SCAN+rVV10", "program": "dft", "energy_above_hull_meV_per_atom": 84, "magnetic_order": "none"}, "notes_on_the_results": {"notes": ["ε∞ is 6.92 and ε₀ is 9.98, and 1/ε∞ − 1/ε₀, as a mean over directions, is 0.0411. The longitudinal polar modes that screen most lie between 28 and 43 meV.", "Electrons, at the zone-boundary point k = (0, 0, 0.5): the conductivity mass is 0.59, and α uses ⟨√m⟩² = 0.68, over 2 bands. Summed over the polar modes, α is 0.65, and with a mean phonon of 35 meV the length √(ħ/2mω) is 12.7 Å. The polaron is bound by 22.6 meV, and its mass is 0.68. With the band's anisotropy, the coupling is taken to add to the polaron's mass as α = 0.82 would in a round band. By direction and band, the masses run from about 0.30 to 1.4 or more, so one mass stands for them only roughly. Another valley at the zone-boundary point k = (0, 1, 0), 0.08 eV further from the gap, is left out.", "Holes, at the zone-boundary point k = (0, 1, 0): the conductivity mass is 0.54, and α uses ⟨√m⟩² = 0.62. Summed over the polar modes, α is 0.66, and with a mean phonon of 35 meV the length √(ħ/2mω) is 13.3 Å. The polaron is bound by 23.2 meV, and its mass is 0.62. With the band's anisotropy, the coupling is taken to add to the polaron's mass as α = 0.77 would in a round band. By direction and band, the masses run from about 0.27 to 1.3 or more, so one mass stands for them only roughly.", "With so narrow a calculated gap, ε∞ and a light band's mass can be far off, and the polarons' values with them.", "The remaining notes are on the crystal's structure and ground state.", "At its size, the gap in r²SCAN+rVV10 is typically 20 to 40% too narrow, by our tests, and can be under half the real one."]}, "run_times": {"this_property": ["r²SCAN+rVV10 finite-difference Γ-point phonons with their ground state (12 atoms, 120 k-points): 2.9 min on 16 vCPUs (Intel Xeon).", "r²SCAN DFPT permittivity and Born charges with their ground state (12 atoms, 120 k-points, further k-points of its own for the field's response): 41 s on 16 vCPUs (AMD EPYC).", "r²SCAN+rVV10 single point with band energies, 2 runs (12 atoms, 40 k-points, bands at 56 k-points): 8 to 12 s each on 16 vCPUs (Intel Xeon).", "r²SCAN+rVV10 single point with band energies, 2 runs (12 atoms, 40 k-points, bands at 4 k-points): 17 to 18 s each on 4 vCPUs (Intel Xeon).", "Together these used 65 vCPU-minutes."]}}